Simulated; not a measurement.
{"step": "CHOH* → HCO* + H*", "face": "W(110)", "about": "Part of a network of reactions for the thermal atomic layer deposition of W on itself. The slab was cut from the crystal at rev-vdW-DF2's lattice (a = 3.172 Å), and is 6.7 Å thick, with its lowest 50% of atoms held. In rev-vdW-DF2's tests of this slab with Cl, CO and an adatom, a finer k-mesh than the energies' moved an energy of adsorption by up to 0.04 eV (2.1%), a wider cell (where the site was the same) by 0.010 eV (0.5%), and more held layers by 0.02 eV (0.8%), where the percentages are of those energies' mean size.", "method": "Plane-wave PAW DFT in our DFT code. rev-vdW-DF2 made the structures and vibrations, from starts that learned potentials proposed, and r²SCAN+rVV10, optB88-vdW and RPBE are single points on those structures. optB88-vdW is close kin to rev-vdW-DF2, so their agreement shows little, and RPBE has no dispersion, so it binds large fragments too weakly. A star marks what is adsorbed. Each fragment is alone in its cell on a clean face, where a film that grows is crowded and rough. Energies are electronic, with no zero-point energy unless they say so. The slab is W64, with its lowest 32 atoms held, in a cell of 1.14 nm² by 22.5 Å, with a dipole correction. Its k-mesh is 3×3 for structures and 3×3 for energies, which are extrapolated from a Gaussian smearing of 0.2 eV. Each energy had a search for lower electronic states. rev-vdW-DF2's also tested for a magnet, and the other methods have spin only where it found one. Wavenumbers are with the slab held still, so by the reduced mass the stretch of a bond to one of its atoms is too low, by up to about half where that atom is much the lighter. Reactants and products are each at their lowest found, and apart, from runs that aren't among those timed here. Atoms count as bonded within 1.22 times the sum of their covalent radii plus 0.1 Å, and hollows of different stacking aren't told apart.", "search": "The learned potential PET-MAD began 18 scans and 40 guesses with the bonds half made, and refined the lowest, which it also tried at 24 other places. Another learned potential climbed from 32 copies of the lowest tops. DFT tried 4 of the lowest paths, and a lower one may exist. Moves between sites and conformers are taken to be faster than the step. One calculator jumped between all these structures, which is the likely cause of any warning on its trajectory's energy.", "known_errors": ["Against 15 barriers of small molecules on Ru, Rh, Ir and NiAl, derived from measurements (three are those of functionals that match molecular beams, one of them RPBE), the mean absolute error was 0.41 eV (46% of the mean size) in rev-vdW-DF2, 0.50 (55%) in r²SCAN+rVV10, 0.35 (39%) in optB88-vdW and 0.16 (18%) in RPBE. On average rev-vdW-DF2 put the 7 from the gas 0.56 eV (77%) too low, the 5 splittings on the surface 0.29 eV (31%) too low and the 3 recombinations 0.28 eV (22%) too high. In rev-vdW-DF2, 29 differences between them of over 0.2 eV (0.87 on average) were 58% off, and 86% had the right sign. So rev-vdW-DF2 missed our pass mark (0.2 eV and 25%, with differences under 50% off and 85% right in sign). RPBE met it. Trends between faces are barely tested. No measured case had a halogen, a precursor or a large ligand, or was on Mo or a silicide.", "A random 162 steps were searched again on PET-MAD alone, about three times as hard and from another seed. In rev-vdW-DF2 its top was over 0.1 eV lower (about 14% of a typical barrier) in 24, and that much higher in 11. Only 10 of the lower ones were converged saddles that lead to the products, and those were at most 0.5 eV lower.", "As a test of the program alone, VASP made r²SCAN+rVV10 single points on the same structures for 1099 steps of smaller fragments without spin. Its barriers differed from our DFT code's by a mean 0.004 eV (0.6% of their mean size), and by at most 0.03."], "outcome": "The top is a saddle that was converged on DFT's forces, with a negative curvature along its mode. DFT relaxations from its two sides gave the structures before and after it. Those could stop at 0.05 eV/Å, so either may be a shelf and no true minimum.", "top_above_the_reactants_eV": {"rev-vdW-DF2": 0.62, "r²SCAN+rVV10": 0.69, "optB88-vdW": 0.65, "RPBE": 0.62, "range": "0.07 eV, 11% of their mean size (0.07 eV without RPBE)"}, "reaction_energy_eV": {"rev-vdW-DF2": -1.54, "r²SCAN+rVV10": -1.71, "optB88-vdW": -1.53, "RPBE": -1.45, "range": "0.26 eV, 17% of their mean size (0.18 eV without RPBE)", "signs": "agree"}, "rates": {"about": "By transition-state theory, at kT/h over the highest in free energy of the top and the two sides, with no tunnelling, diffusion or count of equivalent paths. Where two fragments meet, a constant is per site, and is to be multiplied by both coverages. The adsorbate's atoms vibrate harmonically on a rigid slab, with imaginary modes and those under 50 cm⁻¹ raised to that, which understates the entropy of what is loosely bound.", "°C": [200, 300, 400], "forward": {"rev-vdW-DF2_zero_point_change_to_the_top_eV": -0.17, "rev-vdW-DF2_prefactor_over_the_top_at_300_°C_per_s": "8.1e+12", "log10_rate_constant_per_s": {"rev-vdW-DF2": [8.0, 8.9, 9.5], "r²SCAN+rVV10": [7.2, 8.3, 9.0], "optB88-vdW": [7.7, 8.6, 9.3], "RPBE": [8.0, 8.9, 9.5], "range": [0.8, 0.6, 0.5], "range_without_RPBE": [0.8, 0.6, 0.5]}}, "backward": {"rev-vdW-DF2_zero_point_change_to_the_top_eV": -0.07, "rev-vdW-DF2_prefactor_over_the_top_at_300_°C_per_s": "2.6e+13", "log10_rate_constant_per_s": {"rev-vdW-DF2": [-8.9, -5.0, -2.2], "r²SCAN+rVV10": [-11.5, -7.1, -4.0], "optB88-vdW": [-9.2, -5.2, -2.4], "RPBE": [-8.0, -4.2, -1.5], "range": [3.5, 2.9, 2.5], "range_without_RPBE": [2.6, 2.1, 1.8]}}}, "in_rev-vdW-DF2": {"apart": {"CHOH*": "C to 3 W; O to 1 W", "HCO*": "C to 3 W; O to 2 W", "H*": "H to 3 W"}, "along_the_path": {"before": {"eV_against_the_top_on_the_structures_mesh": -0.58, "parting_O3–H4_Å": 0.98, "bonded": "C to 3 W; O to 1 W"}, "top": {"eV_against_the_top_on_the_structures_mesh": 0.0, "parting_O3–H4_Å": 1.3, "bonded": "C to 2 W; O to 1 W; H to 1 W"}, "after": {"eV_against_the_top_on_the_structures_mesh": -2.11, "parting_O3–H4_Å": 3.0, "bonded": "C to 3 W; O to 2 W; H to 2 W"}}, "at_the_top": {"bonds_to_the_slab_Å": {"C1–W(s)": [2.12, 2.26], "O3–W(s)": [2.18], "H4–W(s)": [2.12]}, "own_bonds_Å": {"C1–H2": 1.11, "C1–O3": 1.4}, "bader_charge_e": -0.98, "bader_charges_e": {"C1": -0.14, "H2": 0.05, "O3": -0.98, "H4": 0.09}, "work_function_eV": {"clean": 5.02, "with_it": 5.05}, "d_band_centre_of_the_bonded_atoms_when_clean_eV": 0.0, "largest_move_of_a_slab_atom_Å": 0.09, "wavenumbers_cm-1": "1431i 102 239 285 358 522 610 841 974 1081 1150 2853", "structure_Å": "C1 0.00 0.00 1.65; H2 0.12 -0.88 2.33; O3 -1.04 0.80 2.14; H4 -0.97 1.93 1.48; W(s) -1.49 0.47 0.03; W(s) 1.34 0.50 0.09"}}, "run_times": ["a search for a fragment's poses with the learned potential PET-MAD (68 atoms): 95 s on 16 vCPUs (AMD EPYC).", "a search for a step's saddles with the learned potential PET-MAD (68 atoms): 680 s on 16 vCPUs (AMD EPYC).", "rev-vdW-DF2 search for a saddle and its ends in our DFT code, with the learned potential PET-MAD choosing the steps, 2 runs (68 atoms): 938 to 2,469 s each on 16 vCPUs (AMD EPYC).", "rev-vdW-DF2 relaxation of a slab in our DFT code (64 atoms): 78 s on 16 vCPUs (Intel Xeon).", "rev-vdW-DF2 single point on a slab in our DFT code, with a search for lower electronic states, 3 runs (64 to 68 atoms): 35 to 413 s each on 16 vCPUs (AMD EPYC).", "r²SCAN+rVV10 single point on a slab in our DFT code, with a search for lower electronic states, 2 runs (64 to 68 atoms): 196 to 198 s each on 16 vCPUs (Intel Xeon).", "optB88-vdW single point on a slab in our DFT code, with a search for lower electronic states, 2 runs (64 to 68 atoms): 75 to 114 s each on 16 vCPUs (AMD EPYC, Intel Xeon).", "RPBE single point on a slab in our DFT code, with a search for lower electronic states, 2 runs (64 to 68 atoms): 36 to 60 s each on 16 vCPUs (AMD EPYC, Intel Xeon).", "searches for saddles and their ends with a learned potential, and not DFT (68 atoms): 19 s on one shared H100.", "rev-vdW-DF2 force constants of an adsorbate by finite differences in our DFT code (68 atoms): 876 s on 16 vCPUs (Intel Xeon)."]}